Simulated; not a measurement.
{"subject": "A step of wet etching: the Si–Cl bond of SiH(SiH₃)₂–Cl, attacked in water by F⁻, with 3 further water molecules", "context": "The cluster is a free molecule that stands for one site of silicon after a halogen's etch, with no lattice to hold it. The etchant is met in ammonium fluoride and buffered HF. Clusters and etchants are crossed systematically, so this needn't be a workable etch, and one step's rate isn't a film's etch rate.", "cluster_smiles": "[SiH3][SiH:1]([SiH3])[Cl:2]", "etchant_smiles": "[F-:3]", "numbered_atoms": "1 is the centre, 2 leaves it, and 3 or an atom like it attacks. Protons on N, O, S and halogens are free to move, so the names are of the starting forms.", "total_charge": -1, "method": {"search": "A learned potential (OrbMol-v2), with a correction for the solvent that we fitted to DFT, searched at random for the complexes, intermediates and saddles, with protons passing directly or by way of the other molecules. It kept only paths on which the named etchant breaks the named bond, though a water may bind the centre too, and which leave the cluster's other bonds whole. So an attack by another of the molecules, on another bond or on a capping group may be faster. Most of that search ran on a quicker network that we taught to copy the potential, which then refined the lowest. All structures are closed shells, so no path by way of radicals, or of the solid's own electrons and holes, was searched.", "structures_and_vibrations": "B3LYP-D4 in PySCF, in a C-PCM continuum of water with SMD's radii (but at least 2 Å for metals), then converged the lowest candidates, followed each saddle downhill to both its ends by relaxations in short steps, and gave the vibrations, by differences of its forces. Its basis is def2-SVP on H to F, and def2-TZVP on heavier atoms without the main groups' f functions, with diffuse functions on N, chalcogens and halogens. Every structure, vibration and energy here is from DFT or beyond. ", "energies": "Final energies are single points by PySCF, in the def2-TZVPD basis with density fitting, in SMD's continuum of water at 25 °C, with SMD18's radii for Br and I and at least 2 Å for each metal. Elements past Kr have def2's scalar-relativistic core potentials, and there is no other relativity, no spin–orbit coupling and no counterpoise correction. The second continuum is C-PCM, with 1.2 times the van der Waals radii (1.32 Å for H, and at least 2.4 Å for metals) and no surface tensions. The values in a vacuum are on the same structures. There most ions with two or more negative charges don't bind their last electrons, which only the basis holds in. CCSD(T) is a composite estimate of its basis limit in a vacuum, with ωB97M-V's solvation energy added: Hartree–Fock in quadruple zeta, MP2's correlation extrapolated from triple and quadruple zeta (both by PySCF), and Psi4's DLPNO-CCSD(T) less its local MP2 in triple zeta, with its normal cut-offs, but for a tight one on pairs and looser ones on triples. The bases are jun-cc-pV(n+d)Z for H, B to F and Al to Cl, cc-pwCVnZ for the d block, and aug-cc-pwCVnZ less its highest diffuse shell for the heavier p block, with core potentials from Cu on. The d block's outer cores and the heavier p block's d shells are correlated, and other cores are frozen. On 14 small reactions of ours, the local approximation was 0.014 eV (0.6% of their mean size) from canonical CCSD(T) on average, and at most 0.04 eV (3%), and bound every complex a little too weakly.", "charges_and_bond_orders": "Charges, Wiberg's bond orders (both in intrinsic atomic orbitals) and frontier levels are ωB97M-V's in SMD. Atoms are numbered by their lines in that point's own structure, and angles are in degrees.", "free_energies": "A free energy adds to each method's energy the zero-point and thermal terms of a rigid rotor and harmonic oscillator, with Grimme's free-rotor entropy for soft modes, at 1 mol/L. Each state is the lowest arrangement that was found for it, with no symmetry number or entropy of conformers, so values are for one bond. Changes of conformer and of hydrogen bonds, the moves of protons away from an intermediate's centre or within the reactants' and products' complexes, and a metal's uptake of water are all taken to be fast.", "barriers_and_rates": "The barrier is the largest rise in free energy along the path, from the separate reactants, their complex, or any intermediate that is reached before that rise's top. B3LYP-D4, with estimated thermal terms, judges which minima off the path are so reached. But where such a minimum seemed deep enough to raise the barrier, and its way in lay within about 30 kJ/mol of that top, ωB97M-V at 25 °C settles it for all methods. Every method's barrier is along the path that is lowest by ωB97M-V, which needn't be its own lowest. Rates are Eyring's, with no tunnelling or recrossing. The continuum is that of pure water at 25 °C at every temperature, which is a rough stand-in for a hot or concentrated bath, and its own entropy is counted in the energy. Bringing molecules together costs a gas's entropy here, so a barrier from the separate reactants probably grows too fast with temperature, by roughly 15 kJ/mol in 100 K, and these rates give no reliable activation energy."}, "known_errors": "These calculations missed their check against measurements, in every method. On 31 measured rates of molecules in water, ωB97M-V's barriers are 13 kJ/mol (17%) off on average, which is over a hundredfold in rate. It orders 49 of 53 clearly different pairs of molecules' rates rightly, but its differences are about as far off as the measured ones are large. Against 19 etch rates of Si, Ge and their compounds, each taken as one site's barrier, it's 27 kJ/mol (30%) off, and orders only 16 of 21 clear pairs rightly, so it doesn't predict selectivities. Its 22 activation energies are 30 kJ/mol (51%) too low on average. No molecule tested an oxidation, fluoride's attack on Si, or any bond of Si or Ge but Si–O, and nothing tested HfO₂, ZrO₂, a low-k film or any III–V compound but AlN. In our own tests, three new searches in place of the one, with an earlier and less thorough way of following them up, moved 102 barriers by 4 kJ/mol (6%) on average, 13 of them by over 10, and by at most 26. Converging and vibrating the structures again in a triple-zeta basis on every atom moved 21 smaller cases' barriers by 1.2 kJ/mol (1.4%) on average, and by at most 4. The forces leave out the grid's response. Adding it, on a finer grid, moved 34 structures' free energies by 0.3 kJ/mol on average (0.4% of a typical barrier), and by at most 3.", "separate_reactants": {"about": "The zero of every level is the cluster alone at 1 mol/L, and the etchant together with its waters at 1 mol/L, each in the continuum.", "cluster": {"centre": "Si2", "centre's_charge": 0.42, "centre's_neighbours": [{"atoms": "Si2–Cl4", "group": "Cl, which leaves", "length_ang": 2.118, "bond_order": 0.83, "charge": -0.38, "hydrogen_bonds_accepted": 0}, {"atoms": "Si2–Si1", "group": "SiH₃", "length_ang": 2.347, "bond_order": 0.98, "charge": 0.41, "angle_from_the_leaving_atom": 107}, {"atoms": "Si2–Si3", "group": "SiH₃", "length_ang": 2.347, "bond_order": 0.98, "charge": 0.41, "angle_from_the_leaving_atom": 107}, {"atoms": "Si2–H8", "group": "H", "length_ang": 1.485, "bond_order": 0.93, "charge": -0.12, "angle_from_the_leaving_atom": 106}], "highest_filled_eV": -9.65, "lowest_empty_eV": 0.705}, "etchant_with_its_waters": {"molecules": "F⁻ + 3 H₂O", "highest_filled_eV": -11.043, "imaginary_modes_counted_as_real_per_cm": ["44i"]}}, "mechanism": "associative: the centre takes a new group, and the bond breaks afterwards", "lowest_path_found": [{"point": "the reactants' complex", "molecules": "Si₃H₇Cl + F⁻ + 3 H₂O", "free_energy_at_25_C_kJ_per_mol": {"ωB97M-V": 31.2, "PBE0-D3(BJ)": 38.5, "r²SCAN-D4": 32.4, "LC-ωPBE-D3(BJ)": 36.6, "CCSD(T)": 36.0, "ωB97M-V in C-PCM": 37.3}, "energy_without_thermal_terms_by_ωB97M-V_kJ_per_mol": -30.8, "centre": "Si2", "centre's_charge": 0.44, "centre's_neighbours": [{"atoms": "Si2–Cl4", "group": "Cl, which leaves", "length_ang": 2.119, "bond_order": 0.83, "charge": -0.38, "hydrogen_bonds_accepted": 0}, {"atoms": "Si2–Si1", "group": "SiH₃", "length_ang": 2.346, "bond_order": 0.97, "charge": 0.41, "angle_from_the_leaving_atom": 110}, {"atoms": "Si2–Si3", "group": "SiH₃", "length_ang": 2.344, "bond_order": 0.97, "charge": 0.42, "angle_from_the_leaving_atom": 110}, {"atoms": "Si2–H12", "group": "H", "length_ang": 1.491, "bond_order": 0.91, "charge": -0.15, "angle_from_the_leaving_atom": 102}], "imaginary_modes_counted_as_real_per_cm": ["19i"]}, {"point": "held point 1", "what": "No lower saddle was found for this part, in which Si2–F5 forms. In its place this is the structure relaxed with Si2–F5 held apart, from which DFT falls to the bonded side when it's let go.", "force_left_on_that_bond_eV_per_ang": 0.08, "free_energy_at_25_C_kJ_per_mol": {"ωB97M-V": 30.0, "PBE0-D3(BJ)": 32.6, "r²SCAN-D4": 29.4, "LC-ωPBE-D3(BJ)": 31.5, "CCSD(T)": 33.8, "ωB97M-V in C-PCM": 35.9}, "energy_without_thermal_terms_by_ωB97M-V_kJ_per_mol": -28.0, "note": "By ωB97M-V, with the thermal terms, it lies under a neighbouring minimum, and so is no barrier from that side.", "centre": "Si2", "centre's_charge": 0.42, "centre's_neighbours": [{"atoms": "Si2–Cl4", "group": "Cl, which leaves", "length_ang": 2.135, "bond_order": 0.8, "charge": -0.4, "hydrogen_bonds_accepted": 0}, {"atoms": "Si2–Si1", "group": "SiH₃", "length_ang": 2.346, "bond_order": 0.98, "charge": 0.4, "angle_from_the_leaving_atom": 104}, {"atoms": "Si2–Si3", "group": "SiH₃", "length_ang": 2.347, "bond_order": 0.98, "charge": 0.4, "angle_from_the_leaving_atom": 104}, {"atoms": "Si2–F5", "group": "F", "length_ang": 3.277, "bond_order": 0, "charge": -0.69, "hydrogen_bonds_accepted": 3, "angle_from_the_leaving_atom": 168}, {"atoms": "Si2–H12", "group": "H", "length_ang": 1.48, "bond_order": 0.93, "charge": -0.11, "angle_from_the_leaving_atom": 104}]}, {"point": "intermediate 1", "what": "an adduct", "molecules": "Si₃H₇ClF⁻ + 3 H₂O", "free_energy_at_25_C_kJ_per_mol": {"ωB97M-V": -31.6, "PBE0-D3(BJ)": -20.5, "r²SCAN-D4": -25.5, "LC-ωPBE-D3(BJ)": -18.4, "CCSD(T)": -26.4, "ωB97M-V in C-PCM": -41.7}, "energy_without_thermal_terms_by_ωB97M-V_kJ_per_mol": -98.3, "centre": "Si2", "centre's_charge": 0.64, "centre's_neighbours": [{"atoms": "Si2–Cl4", "group": "Cl, which leaves", "length_ang": 2.79, "bond_order": 0.23, "charge": -0.7, "hydrogen_bonds_accepted": 1}, {"atoms": "Si2–Si1", "group": "SiH₃", "length_ang": 2.341, "bond_order": 0.98, "charge": 0.39, "angle_from_the_leaving_atom": 79}, {"atoms": "Si2–Si3", "group": "SiH₃", "length_ang": 2.343, "bond_order": 0.98, "charge": 0.37, "angle_from_the_leaving_atom": 78}, {"atoms": "Si2–F5", "group": "F", "length_ang": 1.707, "bond_order": 0.49, "charge": -0.61, "hydrogen_bonds_accepted": 1, "angle_from_the_leaving_atom": 178}, {"atoms": "Si2–H12", "group": "H", "length_ang": 1.478, "bond_order": 0.93, "charge": -0.14, "angle_from_the_leaving_atom": 79}], "imaginary_modes_counted_as_real_per_cm": ["10i"]}, {"point": "held point 2", "what": "No clearly lower saddle was found for this part, in which Si2–Cl4 breaks. So B3LYP-D4 held that bond at a series of lengths, and relaxed each structure from its neighbour, starting from an arrangement that the learned potential had searched for. All of that scan lies under a minimum with the bond whole, in another arrangement, so this is that minimum, with the bond held. Any barrier between the two arrangements isn't counted.", "scan's_lengths_ang": [2.8, 2.88], "scan's_B3LYP-D4_energies_above_a_minimum_with_the_bond_whole_kJ_per_mol": [-4.3, -5.2], "free_energy_at_25_C_kJ_per_mol": {"ωB97M-V": -30.8, "PBE0-D3(BJ)": -19.7, "r²SCAN-D4": -24.7, "LC-ωPBE-D3(BJ)": -17.6, "CCSD(T)": -25.6, "ωB97M-V in C-PCM": -40.9}, "energy_without_thermal_terms_by_ωB97M-V_kJ_per_mol": -98.3, "centre": "Si2", "centre's_charge": 0.64, "centre's_neighbours": [{"atoms": "Si2–Cl4", "group": "Cl, which leaves", "length_ang": 2.79, "bond_order": 0.23, "charge": -0.7, "hydrogen_bonds_accepted": 1}, {"atoms": "Si2–Si1", "group": "SiH₃", "length_ang": 2.341, "bond_order": 0.98, "charge": 0.39, "angle_from_the_leaving_atom": 79}, {"atoms": "Si2–Si3", "group": "SiH₃", "length_ang": 2.343, "bond_order": 0.98, "charge": 0.37, "angle_from_the_leaving_atom": 78}, {"atoms": "Si2–F5", "group": "F", "length_ang": 1.707, "bond_order": 0.49, "charge": -0.61, "hydrogen_bonds_accepted": 1, "angle_from_the_leaving_atom": 178}, {"atoms": "Si2–H12", "group": "H", "length_ang": 1.478, "bond_order": 0.93, "charge": -0.14, "angle_from_the_leaving_atom": 79}], "other_imaginary_modes_counted_as_real_per_cm": ["10i"]}, {"point": "the products' complex", "molecules": "Si₃H₇F + Cl⁻ + 3 H₂O", "free_energy_at_25_C_kJ_per_mol": {"ωB97M-V": -35.9, "PBE0-D3(BJ)": -26.2, "r²SCAN-D4": -30.9, "LC-ωPBE-D3(BJ)": -23.6, "CCSD(T)": -30.7, "ωB97M-V in C-PCM": -43.7}, "energy_without_thermal_terms_by_ωB97M-V_kJ_per_mol": -106.3, "centre": "Si2", "centre's_charge": 0.69, "centre's_neighbours": [{"atoms": "Si2–Cl4", "group": "Cl, which leaves", "length_ang": 2.963, "bond_order": 0.16, "charge": -0.69, "hydrogen_bonds_accepted": 2}, {"atoms": "Si2–Si1", "group": "SiH₃", "length_ang": 2.346, "bond_order": 0.97, "charge": 0.37}, {"atoms": "Si2–Si3", "group": "SiH₃", "length_ang": 2.346, "bond_order": 0.97, "charge": 0.37}, {"atoms": "Si2–F5", "group": "F", "length_ang": 1.676, "bond_order": 0.53, "charge": -0.63, "hydrogen_bonds_accepted": 0}, {"atoms": "Si2–H12", "group": "H", "length_ang": 1.479, "bond_order": 0.92, "charge": -0.15}]}], "barrier": {"at_25_C_kJ_per_mol": {"ωB97M-V": 31.2, "PBE0-D3(BJ)": 38.5, "r²SCAN-D4": 32.4, "LC-ωPBE-D3(BJ)": 36.6, "CCSD(T)": 36.0, "ωB97M-V in C-PCM": 37.3}, "range_over_the_methods_kJ_per_mol": 7.3, "that_range_as_percent_of_ωB97M-V's_barrier": 23, "by_ωB97M-V_it_runs": "from the separate reactants to the reactants' complex", "its_parts_by_ωB97M-V_kJ_per_mol": {"energy_in_a_vacuum": -57.6, "the_continuum": 26.8, "zero_point_energy": 9.1, "thermal_enthalpy": 1.8, "minus_T_times_entropy": 51.2}, "the_same_rise_by_the_structures'_B3LYP-D4_kJ_per_mol": 44.9}, "rates": [{"celsius": 25, "barrier_by_ωB97M-V_kJ_per_mol": 31.2, "log10_of_the_rate_per_second_with_1_mol_per_L_of_etchant": {"ωB97M-V": 7.3, "PBE0-D3(BJ)": 6.1, "r²SCAN-D4": 7.1, "LC-ωPBE-D3(BJ)": 6.4, "CCSD(T)": 6.5, "ωB97M-V in C-PCM": 6.3}}, {"celsius": 80, "barrier_by_ωB97M-V_kJ_per_mol": 40.8, "log10_of_the_rate_per_second_with_1_mol_per_L_of_etchant": {"ωB97M-V": 6.8, "PBE0-D3(BJ)": 5.8, "r²SCAN-D4": 6.7, "LC-ωPBE-D3(BJ)": 6.0, "CCSD(T)": 6.1, "ωB97M-V in C-PCM": 5.9}}], "another_path": {"mechanism": "associative: the centre takes a new group, and the bond breaks afterwards", "points": ["the reactants' complex", {"point": "held point 3", "what": "No lower saddle was found for this part, in which Si2–O7 forms and H18 moves from O7 to F5. In its place this is the structure relaxed with Si2–O7 held apart, from which DFT falls to the bonded side when it's let go.", "force_left_on_that_bond_eV_per_ang": 0.08, "free_energy_at_25_C_kJ_per_mol": {"ωB97M-V": 33.0, "PBE0-D3(BJ)": 36.5, "r²SCAN-D4": 32.6, "LC-ωPBE-D3(BJ)": 35.2, "CCSD(T)": 37.5, "ωB97M-V in C-PCM": 36.3}, "energy_without_thermal_terms_by_ωB97M-V_kJ_per_mol": -25.9, "centre": "Si2", "centre's_charge": 0.42, "centre's_neighbours": [{"atoms": "Si2–Cl4", "group": "Cl, which leaves", "length_ang": 2.13, "bond_order": 0.81, "charge": -0.39, "hydrogen_bonds_accepted": 0}, {"atoms": "Si2–Si1", "group": "SiH₃", "length_ang": 2.353, "bond_order": 0.97, "charge": 0.4, "angle_from_the_leaving_atom": 107}, {"atoms": "Si2–Si3", "group": "SiH₃", "length_ang": 2.346, "bond_order": 0.98, "charge": 0.4, "angle_from_the_leaving_atom": 105}, {"atoms": "Si2–O7", "group": "OH₂", "length_ang": 3.367, "bond_order": 0, "charge": -0.85, "hydrogen_bonds_accepted": 0, "angle_from_the_leaving_atom": 171}, {"atoms": "Si2–H12", "group": "H", "length_ang": 1.48, "bond_order": 0.93, "charge": -0.11, "angle_from_the_leaving_atom": 104}]}, {"point": "intermediate 2", "what": "an adduct", "molecules": "Si₃H₈OCl⁻ + HF + 2 H₂O", "free_energy_at_25_C_kJ_per_mol": {"ωB97M-V": 8.5, "PBE0-D3(BJ)": 14.4, "r²SCAN-D4": 11.1, "LC-ωPBE-D3(BJ)": 17.2, "CCSD(T)": 16.0, "ωB97M-V in C-PCM": -3.0}, "energy_without_thermal_terms_by_ωB97M-V_kJ_per_mol": -50.7, "centre": "Si2", "centre's_charge": 0.59, "centre's_neighbours": [{"atoms": "Si2–Cl4", "group": "Cl, which leaves", "length_ang": 2.777, "bond_order": 0.23, "charge": -0.75, "hydrogen_bonds_accepted": 0}, {"atoms": "Si2–Si1", "group": "SiH₃", "length_ang": 2.34, "bond_order": 0.97, "charge": 0.37, "angle_from_the_leaving_atom": 78}, {"atoms": "Si2–Si3", "group": "SiH₃", "length_ang": 2.339, "bond_order": 0.98, "charge": 0.39, "angle_from_the_leaving_atom": 78}, {"atoms": "Si2–O8", "group": "OH", "length_ang": 1.776, "bond_order": 0.55, "charge": -0.81, "hydrogen_bonds_accepted": 1, "angle_from_the_leaving_atom": 176}, {"atoms": "Si2–H12", "group": "H", "length_ang": 1.476, "bond_order": 0.93, "charge": -0.13, "angle_from_the_leaving_atom": 81}]}, {"point": "saddle 1", "what": "Between the two ends of its descents, Si2–F5 forms, Si2–O8 breaks and H20 moves from F5 to O8.", "unstable_mode_per_cm": "44i", "that_mode_mostly_changes": ["Si2–O8"], "free_energy_at_25_C_kJ_per_mol": {"ωB97M-V": 31.7, "PBE0-D3(BJ)": 38.8, "r²SCAN-D4": 32.2, "LC-ωPBE-D3(BJ)": 36.6, "CCSD(T)": 37.5, "ωB97M-V in C-PCM": 34.1}, "energy_without_thermal_terms_by_ωB97M-V_kJ_per_mol": -30.5, "centre": "Si2", "centre's_charge": 0.42, "centre's_neighbours": [{"atoms": "Si2–Cl4", "group": "Cl, which leaves", "length_ang": 2.148, "bond_order": 0.78, "charge": -0.41, "hydrogen_bonds_accepted": 0}, {"atoms": "Si2–Si1", "group": "SiH₃", "length_ang": 2.345, "bond_order": 0.98, "charge": 0.41, "angle_from_the_leaving_atom": 102}, {"atoms": "Si2–Si3", "group": "SiH₃", "length_ang": 2.345, "bond_order": 0.98, "charge": 0.41, "angle_from_the_leaving_atom": 102}, {"atoms": "Si2–O8", "group": "OH₂", "length_ang": 3.158, "bond_order": 0.04, "charge": -0.84, "hydrogen_bonds_accepted": 0, "angle_from_the_leaving_atom": 175}, {"atoms": "Si2–H12", "group": "H", "length_ang": 1.483, "bond_order": 0.93, "charge": -0.12, "angle_from_the_leaving_atom": 103}], "other_imaginary_modes_counted_as_real_per_cm": ["47i"]}, "intermediate 1", "held point 2", "the products' complex"], "barrier_at_25_C_kJ_per_mol": {"ωB97M-V": 33.0, "PBE0-D3(BJ)": 38.8, "r²SCAN-D4": 32.6, "LC-ωPBE-D3(BJ)": 36.6, "CCSD(T)": 37.5, "ωB97M-V in C-PCM": 37.3}}, "net_reaction": {"about": "That bond's reaction with the neutral reagent, between separate molecules in the continuum with no explicit water, each at 1 mol/L but for water, which is pure. Against eight measured equilibria, ωB97M-V's net reactions are 28 kJ/mol (109%) too favourable for the four in which HF replaces a borate's OH, and 6 (47%) off on average for the rest. Against the NBS tables (Wagman et al., J. Phys. Chem. Ref. Data 11, Suppl. 2, 1982), ωB97M-V in SMD hydrates a lone HF 14 kJ/mol (43%) too weakly, and a water 4 kJ/mol (16%) too strongly, which by itself makes the side with HF too high.", "smiles": "F + [SiH3][SiH]([SiH3])Cl >> Cl + F[SiH]([SiH3])[SiH3]", "free_energy_at_25_C_kJ_per_mol": {"ωB97M-V": -15.4, "PBE0-D3(BJ)": -7.7, "r²SCAN-D4": -17.1, "LC-ωPBE-D3(BJ)": -12.8, "CCSD(T)": -13.3, "ωB97M-V in C-PCM": -18.8}, "energy_without_thermal_terms_by_ωB97M-V_kJ_per_mol": -9.7}, "starts_in_the_search": 10356, "doubts": ["Some of these results are doubtful; see the notes after them."], "series": ["Si–Cl, with H or SiH₃ on the centre, in which what changes is the number of SiH₃ groups on the centre", "SiH(SiH₃)₂–Cl with each etchant"], "structures_ang": {"the separate cluster": ["Si 1.080 1.039 1.339", "Si -0.654 0.572 -0.172", "Si -0.408 -1.462 -1.318", "Cl -2.437 0.428 0.962", "H 0.789 2.298 2.071", "H 1.196 -0.079 2.308", "H 2.358 1.181 0.593", "H -0.867 1.701 -1.113", "H -1.585 -1.696 -2.194", "H 0.826 -1.417 -2.145", "H -0.299 -2.565 -0.330"], "the reactants' complex": ["Si 1.955 -1.308 0.508", "Si 0.183 -1.847 -0.931", "Si -0.512 -0.131 -2.370", "Cl -1.468 -2.555 0.194", "F -0.375 0.598 0.483", "O -2.768 1.651 0.403", "O -0.842 0.141 3.014", "O 1.198 2.656 0.330", "H 2.580 -0.021 0.112", "H 1.511 -1.244 1.921", "H 3.006 -2.361 0.414", "H 0.554 -3.047 -1.735", "H -1.888 0.321 -2.053", "H 0.430 1.014 -2.333", "H -0.527 -0.646 -3.770", "H -1.862 1.240 0.390", "H -3.096 1.542 -0.501", "H -0.632 0.280 2.052", "H -0.132 -0.433 3.337", "H 0.607 1.854 0.379", "H 2.078 2.294 0.153"], "held point 1": ["Si 1.613 1.606 -1.003", "Si 1.484 -0.522 -0.023", "Si 0.801 -0.572 2.222", "Cl 3.512 -1.186 0.040", "F -1.717 -0.034 -0.528", "O -2.207 2.067 0.893", "O -1.023 -0.026 -3.019", "O -1.983 -2.375 0.538", "H 0.313 2.315 -0.992", "H 2.603 2.396 -0.223", "H 2.105 1.479 -2.400", "H 0.806 -1.528 -0.871", "H -0.526 0.058 2.420", "H 1.813 0.177 3.012", "H 0.766 -1.977 2.704", "H -1.656 1.982 1.684", "H -2.000 1.251 0.354", "H -0.333 -0.699 -3.102", "H -1.277 -0.039 -2.052", "H -1.230 -2.896 0.225", "H -1.863 -1.476 0.120"], "intermediate 1": ["Si 2.827 -1.743 -0.503", "Si 0.872 -0.630 0.147", "Si -1.056 -1.072 -1.107", "Cl 1.446 0.688 -2.244", "F 0.502 -1.381 1.635", "O -0.361 2.925 -0.956", "O -1.795 -0.134 2.637", "O -2.229 2.152 1.010", "H 3.982 -0.814 -0.604", "H 3.190 -2.794 0.494", "H 2.637 -2.423 -1.810", "H 1.051 0.752 0.638", "H -2.026 -1.873 -0.302", "H -0.713 -1.880 -2.306", "H -1.756 0.162 -1.542", "H 0.255 3.560 -0.560", "H 0.220 2.241 -1.365", "H -1.978 1.344 1.505", "H -2.542 -0.730 2.472", "H -1.517 2.311 0.353", "H -1.006 -0.661 2.408"], "held point 2": ["Si 2.827 -1.743 -0.503", "Si 0.872 -0.630 0.147", "Si -1.056 -1.072 -1.107", "Cl 1.446 0.688 -2.244", "F 0.502 -1.381 1.635", "O -0.361 2.925 -0.956", "O -1.795 -0.134 2.637", "O -2.229 2.152 1.010", "H 3.982 -0.814 -0.604", "H 3.190 -2.794 0.494", "H 2.637 -2.423 -1.810", "H 1.051 0.752 0.638", "H -2.026 -1.873 -0.302", "H -0.713 -1.880 -2.306", "H -1.756 0.162 -1.542", "H 0.255 3.560 -0.560", "H 0.220 2.241 -1.365", "H -1.978 1.344 1.505", "H -2.542 -0.730 2.472", "H -1.517 2.311 0.353", "H -1.006 -0.661 2.408"], "the products' complex": ["Si -1.563 -0.349 2.478", "Si 0.398 -0.703 1.240", "Si 2.096 0.890 1.531", "Cl -0.753 1.747 0.033", "F 1.044 -2.106 1.890", "O -2.521 -0.336 -1.675", "O 1.059 1.021 -2.426", "O -0.337 -1.208 -3.239", "H -2.784 -0.394 1.634", "H -1.515 0.949 3.197", "H -1.699 -1.420 3.510", "H 0.176 -1.108 -0.165", "H 1.636 2.026 2.369", "H 2.603 1.411 0.236", "H 3.253 0.260 2.236", "H -2.054 0.315 -1.110", "H -1.806 -0.699 -2.244", "H 1.945 0.853 -2.068", "H 0.526 1.297 -1.644", "H 0.053 -1.990 -2.821", "H 0.244 -0.457 -2.961"], "held point 3": ["Si 0.743 1.807 -2.541", "Si -0.252 1.651 -0.414", "Si -1.746 -0.148 -0.223", "Cl -1.438 3.399 -0.147", "F 0.797 -1.240 1.469", "O -0.452 -3.503 1.539", "O 2.048 -0.787 -0.742", "O 0.216 0.379 3.399", "H 0.655 0.505 -3.250", "H 0.017 2.829 -3.341", "H 2.168 2.212 -2.432", "H 0.748 1.728 0.675", "H -2.937 0.212 -1.042", "H -1.170 -1.397 -0.774", "H -2.189 -0.349 1.178", "H -1.076 -3.489 0.799", "H 0.014 -2.619 1.493", "H 1.558 -0.978 0.108", "H 1.556 -1.265 -1.425", "H 0.442 -0.222 2.634", "H 0.297 1.274 3.039"], "intermediate 2": ["Si 1.204 -1.111 0.816", "Si -0.026 -0.591 -1.105", "Si 1.119 -0.721 -3.141", "Cl 0.328 -3.332 -1.377", "F -1.882 1.933 0.698", "O -2.435 -0.408 2.160", "O -0.126 2.469 2.833", "O -0.366 1.145 -0.954", "H 2.541 -1.656 0.468", "H 1.447 0.123 1.629", "H 0.503 -2.075 1.703", "H -1.439 -1.018 -1.104", "H 0.344 -1.465 -4.167", "H 1.360 0.649 -3.688", "H 2.448 -1.360 -2.974", "H -1.707 -0.444 2.798", "H -2.272 0.413 1.656", "H 0.541 1.775 2.715", "H -0.755 2.319 2.101", "H 0.388 1.753 -1.020", "H -1.213 1.602 -0.046"], "saddle 1": ["Si 1.368 1.515 1.147", "Si -0.242 2.114 -0.450", "Si -2.074 0.704 -0.842", "Cl -1.167 3.827 0.459", "F 0.149 -1.197 0.167", "O 1.549 -2.295 2.055", "O -1.423 -3.187 -0.400", "O 1.162 -0.249 -2.003", "H 2.425 0.617 0.627", "H 0.707 0.911 2.329", "H 2.020 2.780 1.590", "H 0.351 2.663 -1.693", "H -2.564 0.144 0.441", "H -1.810 -0.376 -1.819", "H -3.155 1.567 -1.398", "H 1.613 -1.641 2.765", "H 1.017 -1.844 1.341", "H -2.003 -2.884 -1.114", "H -0.837 -2.405 -0.202", "H 0.812 -0.662 -1.164", "H 2.104 -0.102 -1.836"]}, "notes_on_the_results": {"doubts": ["The highest point of the climb is the reactants' complex, and no saddle, so the barrier is only a rough one."]}, "run_times": ["search by a learned potential (OrbMol-v2) plus a model of solvation, 6 runs (10 to 21 atoms): 21 to 991 s each on 16 vCPUs (AMD EPYC, Intel Xeon).", "convergence of saddles, with the descents to their ends, by B3LYP-D4 in C-PCM water, in PySCF, 5 runs (21 atoms): 317 to 938 s each on 8 vCPUs (AMD EPYC, Intel Xeon).", "relaxation of the lowest candidates by B3LYP-D4 in C-PCM water, in PySCF, 7 runs (21 atoms): 29 to 448 s each on 8 vCPUs (AMD EPYC, Intel Xeon).", "vibrations by B3LYP-D4 in C-PCM water, in PySCF, 8 runs (21 atoms): 438 to 571 s each on 16 vCPUs (AMD EPYC, Intel Xeon).", "def2-TZVPD single points in PySCF, in four functionals in SMD water, and in ωB97M-V also in C-PCM and a vacuum, 13 runs (2 to 21 atoms): 9 to 590 s each on 4 vCPUs (AMD EPYC, Intel Xeon).", "relaxed scan of a bond by B3LYP-D4 in C-PCM water, in PySCF (21 atoms): 82 s on 8 vCPUs (AMD EPYC).", "relaxation of the lowest candidates by B3LYP-D4 in C-PCM water, in PySCF, 5 runs (2 to 11 atoms): 12 to 149 s each on 4 vCPUs (AMD EPYC, Intel Xeon).", "vibrations by B3LYP-D4 in C-PCM water, in PySCF, 5 runs (2 to 11 atoms): 7 to 206 s each on 4 vCPUs (AMD EPYC, Intel Xeon).", "search by a learned potential (OrbMol-v2) plus a model of solvation, 2 runs (2 atoms): 9 to 11 s each on 4 vCPUs (AMD EPYC)."]}